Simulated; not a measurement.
{"fragment": "AlH(CH3)2", "formula": "AlC2H7", "face": "NiAl(110)", "about": "Part of a network of reactions for the thermal atomic layer deposition of NiAl on itself. The slab was cut from the crystal at rev-vdW-DF2's lattice (a = 2.881 Å), and is 6.2 Å thick, with its lowest 50% of atoms held and Al and Ni outermost. In rev-vdW-DF2 it had the lowest surface energy of 8 endings of 5 low-index faces that aren't polar, each in its smallest cell, at chemical potentials midway between those of the film's equilibria with its two neighbouring solids. In rev-vdW-DF2's tests of this slab with Cl, CO and an adatom, a finer k-mesh than the energies' moved an energy of adsorption by up to 0.02 eV (1.2%), a wider cell (where the site was the same) by 0.01 eV (1.1%), and more held layers by 0.04 eV (2.9%), where the percentages are of those energies' mean size.", "method": "Plane-wave PAW DFT. rev-vdW-DF2 made the structures and vibrations, from starts that learned potentials proposed, and r²SCAN+rVV10, optB88-vdW and RPBE are single points on those structures. optB88-vdW is close kin to rev-vdW-DF2, so their agreement shows little, and RPBE has no dispersion, so it binds large fragments too weakly. A star marks what is adsorbed. Each fragment is alone in its cell on a clean face, where a film that grows is crowded and rough. Energies are electronic, with no zero-point energy unless they say so. The slab is Al32Ni32, with its lowest 32 atoms held, in a cell of 0.94 nm² by 25 Å, with a dipole correction. Its k-mesh is 2×2 shifted for structures and 3×3 for energies, which are extrapolated from a Gaussian smearing of 0.2 eV. Each energy had a search for lower electronic states. rev-vdW-DF2's also tested for a magnet, and the other methods have spin only where it found one. Free molecules and solids were relaxed in rev-vdW-DF2 too, in cells and meshes of their own, and each method has one cutoff for them and the slab. Atoms count as bonded within 1.22 times the sum of their covalent radii plus 0.1 Å, and hollows of different stacking aren't told apart. Wavenumbers are with the slab held still, so by the reduced mass the stretch of a bond to one of its atoms is too low, by up to about half where that atom is much the lighter.", "search": "The learned potential PET-MAD relaxed 112 starts, which were made by bringing the free molecule down onto the face, and as that could put its centre on the slab, 48 more that were docked. It then tried 64 changes to the lowest. Another learned potential relaxed 144 more starts. DFT relaxed 2 of the proposed structures.", "known_errors": ["Against 9 binding energies of H, O and small molecules on Ru, Rh and Ir, derived from measurements, the mean absolute error was 0.33 eV (29% of the mean size) in rev-vdW-DF2, 0.49 (43%) in r²SCAN+rVV10, 0.33 (29%) in optB88-vdW and 0.29 (25%) in RPBE. In rev-vdW-DF2, all of them were too strong. RPBE's error is mostly that of NH₃ and two alkanes, which it binds too weakly or not at all. In rev-vdW-DF2, 7 differences between them of over 0.2 eV (0.61 on average) were 25% off, and 100% had the right sign. So rev-vdW-DF2 missed our pass mark (0.2 eV and 25%, with differences under 50% off and 85% right in sign). Trends between faces are barely tested. No measured case had a halogen, a precursor or a large ligand, or was on Mo or a compound.", "In all 26 whole reactions that were checked against tabulated enthalpies (of metal halides, carbonyls and RuO₄), all four methods put the way from the gaseous precursor to the film too far uphill, by a mean 1.6 to 1.9 eV a molecule (47% to 57% of the mean size). Their spread doesn't show this error, and how it's shared among the steps is unknown.", "A random 75 early fragments were searched again, about three times as hard and from another seed. In rev-vdW-DF2 that found a state over 0.1 eV lower (3% of a mean formation energy) in 6 of them, by at most 0.8 eV. The larger ones among them had had about 50 to 65 starts on PET-MAD, where later ones have 112."], "first_starts_that_became_something_else_on_PET-MAD": {"Al(CH3)2* + H*": 7}, "adsorption_energy_eV": {"reaction": "AlH(CH3)2(g) → AlH(CH3)2*", "rev-vdW-DF2": -1.78, "r²SCAN+rVV10": -2.09, "optB88-vdW": -1.72, "RPBE": -1.06, "range": "1.03 eV, 62% of their mean size (0.37 eV without RPBE)", "signs": "agree"}, "formation_energy_eV": {"reaction": "Al(solid) + 2 CH4(g) → AlH(CH3)2* + 0.5 H2(g)", "rev-vdW-DF2": 0.01, "r²SCAN+rVV10": -0.13, "optB88-vdW": -0.11, "RPBE": 0.75, "range": "0.88 eV, 352% of their mean size (0.14 eV without RPBE)", "signs": "differ, but only by RPBE's"}, "desorption": {"about": "Whole, by detailed balance with an ideal gas, assuming that every collision sticks with no barrier, on 15 sites a nm². It may react sooner. The adsorbate's atoms vibrate harmonically on a rigid slab, with imaginary modes and those under 50 cm⁻¹ raised to that, which understates the entropy of what is loosely bound.", "°C": [200, 300, 400], "rev-vdW-DF2_zero_point_change_on_adsorbing_eV": 0.03, "free_energy_of_adsorption_at_10_Pa_eV": {"rev-vdW-DF2": [-0.5, -0.25, 0.01], "r²SCAN+rVV10": [-0.8, -0.55, -0.29], "optB88-vdW": [-0.44, -0.19, 0.07], "RPBE": [0.22, 0.48, 0.73]}, "log10_rate_constant_per_s": {"rev-vdW-DF2": [-1.3, 1.8, 4.0], "r²SCAN+rVV10": [-4.5, -0.8, 1.7], "optB88-vdW": [-0.7, 2.3, 4.5], "RPBE": [6.4, 8.2, 9.4], "range": [10.9, 9.0, 7.7], "range_without_RPBE": [3.8, 3.1, 2.8]}}, "in_rev-vdW-DF2": {"bonded": "Al to 2 Al and 2 Ni; H to 1 Ni", "bonds_to_the_slab_Å": {"Al1–Ni(s)": [2.54, 2.56], "Al1–Al(s)": [2.94, 2.94], "H10–Ni(s)": [1.55]}, "own_bonds_Å": {"Al1–C2": 1.99, "Al1–C6": 1.99, "Al1–H10": 1.9}, "bader_charge_e": 0.18, "bader_charges_e": {"Al1": 2.07, "C2": -0.71, "C6": -0.71}, "work_function_eV": {"clean": 4.89, "with_it": 4.78}, "d_band_centre_of_the_bonded_atoms_when_clean_eV": -1.53, "largest_move_of_a_slab_atom_Å": 0.16, "wavenumbers_cm-1": "43 65 72 103 115 143 146 155 216 321 545 558 594 624 632 705 836 1167 1175 1381 1384 1389 1396 1626 2907 2908 2978 2980 2989 2990", "poses_and_their_eV_above_it_on_the_structures_mesh": [["Al to 2 Al and 2 Ni; H to 1 Ni", 0.0], ["Al to 2 Al and 1 Ni; H to 1 Ni", 0.39]], "structure_Å": "Al1 0.00 0.00 2.03; C2 1.24 -1.10 3.13; H3 2.18 -1.45 2.67; H4 0.71 -2.00 3.49; H5 1.52 -0.50 4.01; C6 -1.45 0.82 3.12; H7 -2.09 1.59 2.65; H8 -2.13 0.03 3.48; H9 -0.97 1.29 4.00; H10 1.06 1.48 1.49; Al(s) -1.68 1.24 -0.03; Al(s) 1.73 -1.17 -0.03; Ni(s) 0.87 1.22 -0.02; Ni(s) -0.77 -1.09 -0.16"}, "run_times": ["a search for a fragment's poses with the learned potential PET-MAD (74 atoms): 594 s on 16 vCPUs (AMD EPYC).", "relaxations with a learned potential, and not DFT (74 atoms): 26 s on one shared H100.", "rev-vdW-DF2 relaxation of a slab, 3 runs (64 to 74 atoms): 23 to 105 s each on 16 vCPUs (AMD EPYC).", "rev-vdW-DF2 single point on a slab, with a search for lower electronic states, 3 runs (64 to 74 atoms): 12 to 192 s each on 16 vCPUs (AMD EPYC).", "r²SCAN+rVV10 single point on a slab, with a search for lower electronic states, 2 runs (64 to 74 atoms): 68 to 138 s each on 16 vCPUs (AMD EPYC).", "optB88-vdW single point on a slab, with a search for lower electronic states, 2 runs (64 to 74 atoms): 25 to 42 s each on 16 vCPUs (AMD EPYC).", "RPBE single point on a slab, with a search for lower electronic states, 2 runs (64 to 74 atoms): 17 to 28 s each on 16 vCPUs (AMD EPYC).", "rev-vdW-DF2 force constants of an adsorbate by finite differences in the DFT code, 2 runs (74 atoms): 409 to 433 s each on 16 vCPUs (AMD EPYC)."]}